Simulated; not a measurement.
{"film": "amorphous In–Ga–Zn oxide (In:Ga:Zn = 5:1:3)", "defect": "a proton", "series": "Protons in whole cells of amorphous In–Ga–Zn oxides, from film to film", "method": "Plane-wave PAW DFT in our DFT code, at the one k-point (¼, ¼, ¼) and at the film's own fixed lattice. r²SCAN found the structures, with the middle of a smooth cutoff at 330 eV in the searches and then at 540 eV. HSE06, DD-PBE0 and HISS are single points at those structures, at 510 eV. DD-PBE0 has 1/ε∞ = 0.255 of exact exchange, by the film's calculated ε∞, and HISS is a double range-separated hybrid. An even number of electrons was relaxed without spin, and then tested for a lower magnetic state in r²SCAN, but not in the hybrids. \"HSE06, relaxed\" has each structure converged again in HSE06. The search alone was at the k-point (½, ½, ½). A site is named by the metals about its O in the perfect film. The proton was relaxed from three starts on every O, and from more on the lower ones, with no anneal of the film. The hydride was relaxed in holes throughout the cell, and again about the lowest. A minimum or a hop wasn't kept if its atoms that move over 0.5 Å are 20 or more, and form a chain across the cell, and so join their own images. A glass can relax for good when it's disturbed. So at low or limiting minima the defect was undone and the film relaxed, and any gain of over 0.05 eV was added back there, and at each minimum that is nearer to that film than to the first. That test can miss a gain, so a low site may still owe some of its depth to one. It can also find a gain that a form hadn't taken, which puts that form too high. At −1, H was also searched throughout the cell as a hydroxyl beside two electrons that metals trap, mostly by drawing two metals together as the O between them made way. That search was at (¼, ¼, ¼), and passed over any form whose undoing left the glass itself lower. Each such form has its own correction for images. It had no hops, so how fast it arises is unknown. Hops between those minima were then tried in rounds, the likeliest to carry the flow first, by nudged elastic bands or from guessed saddles, and each saddle was converged and relaxed down both sides. It gets the lesser of their gains, and lies no lower than either. A converged elastic band also joins its own ends, at its top, and a low one that failed to was run longer, with twice the images. A band can step over a narrow saddle or a gain, or pass through a minimum or a hop that spans the cell, and so may join its ends too low. The search paired only minima whose O lie within 3.5 Å in the perfect film, and tried at most two hops between two O. But the film can shift two O together, so a last stage also allowed pairs whose O lie further apart, and any hop that was guessed to be low. It tried those that were likely to lower the way across, in up to six rounds. The long-range barrier is the top of the lowest way that was found from a site to its own periodic image, over the cell's lowest site, without the zero-point energy. The diffusivity D is that of one defect in equilibrium on the whole periodic network, as the mean of three axes. The search aims at the lowest way in any direction, so D is often that of one channel, which repeats from cell to cell. Rates are from harmonic transition-state theory with quantum modes and no thermal expansion, times Skodje and Truhlar's tunnelling factor for a parabolic barrier. A prefactor is one saddle's rate divided by exp(−barrier/kT), so it includes the zero-point energy, which the barrier leaves out. Every method's rate has r²SCAN's prefactor, in which any other mode within 15 cm⁻¹ of zero counts as 15. The modes are the whole cell's, at the search's settings. A site's share of the time includes its vibrations' free energy, and a rate from the lowest site counts only for that site's share. Only the sites and saddles that matter most were converged at 540 eV, and have their own hybrids and modes. The rest keep the search's energies, moved as those moved on average, though a hybrid can reorder them by a few tenths of an eV. A linear fit of ours, of the hybrids' energies to interatomic distances, then picked any further minima of charge +1 that a hybrid might put under the lowest, and up to three of those were converged too. One was passed over if it lay in another relaxed film, or if its own or a neighbour's undoing showed a gain in r²SCAN, or by that fit one of over half its depth in a hybrid. No value is the fit's. It also picked saddles to converge, where their assumed heights made a hybrid's way across seem too low or too high. A step's free energy is never taken as lower than that of either end. Where unconverged minima more than halved D in that way, the weightiest were converged too. A missed hop would make D too low, and a missed deeper site too high. A real film also has rarer and deeper sites than one cell, and other defects that trap, so fewer defects should move more slowly there. A formation energy has the Fermi level at the same method's conduction edge, with the atoms at rest, counts O from ½O₂ and H from ½H₂, and has Kumagai and Oba's correction for a charge's images, as the mean over the cell's converged structures at that charge. The level is the Fermi level at which the lowest forms that were found at the two charges tie, wherever they lie in the cell. It's counted from that edge, so one in the gap is negative. D at the edge is for the Fermi level at the conduction edge, if the proton freely becomes the cell's lowest hydride or, where that was searched, its lowest hydroxyl beside two trapped electrons, which are assumed not to move. It counts H's own three modes in each. A hydride can in fact hop, which may raise it by several decades where the (+1/−1) level is in the gap, while a lower form at −1 would lower it. In, Ga and Zn count as bonded to O within 2.65, 2.35 and 2.5 Å, and to H within 2.45, 2.2 and 2.25. A bond to O is broken or made if it passes that by 0.15 Å on both sides. Each quantity is over those cells that have it.", "film's_making": "The film is modelled by 6 cubic, periodic and stoichiometric cells of 168 atoms, with no surface and no hydrogen of their own. A learned potential cooled each from a melt, at 10 K/ps from 1,900 to 700 K, at no pressure. 2 more of this film's cells were dropped for beginning to crystallise. r²SCAN relaxed the cells to zero pressure, though a cube keeps a shear stress of about 1 GPa, and aged them: it put a vacancy (neutral, and +2) or a proton at each O, or a hydride beside each metal atom, relaxed, undid that and relaxed again, and kept any form that was over 0.04 eV lower with no O–O or metal–metal bond. A wider search can still find lower ones. A sputtered or ALD film isn't made so, and its structure may differ.", "known_errors": {"sites": "In six cells of different compositions, r²SCAN's search for the proton went on with more starts at every O and about 70% more hops, which lowered the lowest site in one, by 0.06 eV. An anneal by a learned potential, of 32 ps at up to 900 K, then led to a deeper site in two, by 0.12 and 0.18 eV (9 and 15% of the long-range barrier), or in all six, by up to 0.5, if changes that span the cell count. None of those cells was of lowered density. Some of a site's depth in a hybrid may be a gain of the film's that r²SCAN lacks. The remaining tests were of defects at single sites in such films. Forms in five compositions were relaxed again in cells eight times as large, in r²SCAN at the lower cutoff and with no new search. Some bare vacancies then gave their electrons to the band, and fell by 0.4 to 1.5 eV (30% of r²SCAN's gap or more), so the small cell can hold forms that a film wouldn't. They were all three neutral ones whose filled level lay within 0.3 eV of the conduction edge, three of 13 from there to 0.7, and seven of nine at +1 within 0.6, but none of 13 deeper forms. With electrons kept at the defect, 39 levels moved by 0.05 eV (root mean square; 4% of that gap), and 81 formation energies by 0.06, but 20 others, in which more than five atoms move over 0.5 Å, by 0.18 (15%). At the same structures, 16 r²SCAN levels differed in VASP by 0.04 eV, and 40 formation energies by 0.07 (root mean squares; 3 and 5% of the gap). From each method's conduction edge, 29 levels lay on average 0.57 eV higher in r²SCAN than in the RPA with G₀W₀'s edge, and 0.40 higher in HSE06 (19 and 14% of G₀W₀'s gap). DD-PBE0's and HISS's differed from the RPA's by 2 and 5% of it (root mean squares), though their gaps are 17% wider. Those tests were made before the hydroxyl was searched at −1. With about twice the starts its energy stayed within 0.05 eV at 17 of 24 sites, fell at six, by up to 0.3 eV (about 25% of r²SCAN's gap), and rose at one, by 0.4. A site then also starts from the whole cell's other minima, which lowered about one in eight, by a median of 0.3 eV and up to 1.2. Others may be missed by as much. In cells eight times as large, 20 forms with two electrons trapped beside one H were relaxed again too. Five of the nine whose filled level lay over r²SCAN's conduction edge or within 0.3 eV of it gave them to the band, but none of 11 deeper ones. With their electrons kept, their levels moved by 0.05 eV (root mean square; 3% of r²SCAN's gap). With the hydroxyl, 13 r²SCAN levels differed in VASP by 0.02 eV (2% of the gap), and 11 lay on average 0.57 eV over the RPA's, HSE06's 0.36 over, DD-PBE0's 0.04 under and HISS's 0.06 over (19, 12, 1 and 2% of G₀W₀'s gap). The correction for images puts its whole charge at the H, which by a model of two point charges lowers its level by about 0.02 eV.", "diffusion": "In six cells of different compositions, r²SCAN's search went on with more starts at every O and about 70% more hops, but within its limits on which minima it pairs. That moved the barrier by at most 0.04 eV (3%), and D at 300 °C by at most 0.4 of a decade. An anneal by a learned potential, of 32 ps at up to 900 K, then led to a deeper site in two, by 0.12 and 0.18 eV (9 and 15% of the barrier, and about a decade in D), or in all six, by up to 0.5, if changes that span the cell count. In 14 cells the lowest site and the two weightiest saddles were converged again in a cell eight times as large, in r²SCAN at the lower cutoff and with no new search. The heights of 27 saddles moved by 0.12 eV (root mean square; 9% of the mean barrier), and by up to 0.3, while 1 didn't converge. None of those cells was of lowered density. Some of a site's depth in a hybrid may be a gain of the film's that r²SCAN lacks. The remaining tests were of single hops in such films. At the full cutoff and with opposite finite differences, 12 hops' r²SCAN prefactors moved by 0.08 of a decade (root mean square; 20%), but the harmonic approximation itself wasn't tested. At the same structures, 31 r²SCAN barriers differed in VASP by 0.05 eV (root mean square; 6%). Against the RPA at the same structures, 36 barriers of defects with H were on average 12% lower in r²SCAN, and 7 to 8% in HSE06 and DD-PBE0, while HISS's scattered by 12%. For 24 of bare vacancies, the root mean square difference was 5% in HSE06 and DD-PBE0, 10% in r²SCAN and 14% in HISS."}, "lab_check": {"sites": "We found no measured thermodynamic level or formation energy of this defect in an amorphous film, so those and their trends with composition are unchecked. r²SCAN and HSE06 make H a shallow donor in crystalline ZnO, In₂O₃ and β-Ga₂O₃, as H or muonium is observed to be, while DD-PBE0 and HISS put its (+1/−1) level 0.3 eV under β-Ga₂O₃'s conduction edge. In dense amorphous InGaZnO₄ each method makes the lowest H⁺ stabler than the lowest H⁻ up to the conduction edge, in all eight cells, and in HSE06 no neutral atom was stable at any of 58 sites, as measured carriers and muons imply. A hydroxyl beside two trapped electrons, which was searched after that check, is stabler than the cell's lowest H⁺ at the edge in one of them in DD-PBE0 and HISS, and in none in r²SCAN or HSE06. With no bar set, H⁻'s filled level there (at the 50 or so sites where it stood out from the valence band) was on average 27% shallower in HSE06 than a measured state that grows with H but may be OH's, and 3 to 6% deeper in HISS and DD-PBE0. Five of hydrogen's harmonic wavenumbers in crystalline ZnO and In₂O₃ were 5.3% from measured ones in r²SCAN (root mean square, with the stretches' anharmonicity taken out), which just misses our bar of 5%. HSE06's gap of amorphous InGaZnO₄ is 21% under measured ones, and DD-PBE0's and HISS's are 8 to 9% over.", "diffusion": "For H⁺ in crystalline In₂O₃, HSE06's diffusivity at 450 °C was 6 times the measured one, within our bar of 30 times, but its activation energy was 44% (0.21 eV) too high, which misses our bar of 25%. In amorphous InGaZnO₄, HSE06's diffusivity (a geometric mean of eight cells) was off from four measured ones by a factor of 12 (from the logarithms' root mean square), within the bar of 30, being about 12 times too low at 100 °C and 19 times too high at 400. Its activation energy was 54% (0.44 eV) over the slope through those four, which misses the bar of 25%, and the other methods' were 46 to 68% over. The search was widened after the first comparison, in which HSE06 had a factor of 14 and 61%. The four are from one study, by way of a later paper's figure, of films rich in H whose ratio we took to be 1:1:1, and don't lie on one line: deuterium's slope up to 200 °C is 0.89 eV, and H's from 300 °C is 1.29. In crystalline ZnO, where we set no bar as measured slopes disagree, HSE06's diffusivity at 300 °C was about 85 times two measured ones, which traps may lower. Models of films' anneals and transistors' drift that were built on like calculations have missed their tests against measurements."}, "density_g/cm³": 6.31, "cells": 6, "the level (+1/−1) between a cell's lowest forms, with H⁻ alone at −1, from the conduction edge, in eV": {"cells": 6, "mean": {"r²SCAN": 1.29, "HSE06": 1.18, "DD-PBE0": 0.86, "HISS": 0.83, "HSE06, relaxed": 1.14}, "standard_deviation": {"r²SCAN": 0.17, "HSE06": 0.17, "DD-PBE0": 0.17, "HISS": 0.17, "HSE06, relaxed": 0.16}, "least": {"r²SCAN": 1.02, "HSE06": 0.95, "DD-PBE0": 0.63, "HISS": 0.6, "HSE06, relaxed": 0.91}, "most": {"r²SCAN": 1.49, "HSE06": 1.36, "DD-PBE0": 1.03, "HISS": 0.98, "HSE06, relaxed": 1.31}}, "the level (+1/−1) between a cell's lowest forms, with the lower of H⁻ and a hydroxyl beside two trapped electrons, from the conduction edge, in eV": {"cells": 6, "mean": {"r²SCAN": 1.08, "HSE06": 0.94, "DD-PBE0": 0.63, "HISS": 0.64, "HSE06, relaxed": 0.9}, "standard_deviation": {"r²SCAN": 0.07, "HSE06": 0.09, "DD-PBE0": 0.1, "HISS": 0.15, "HSE06, relaxed": 0.07}, "least": {"r²SCAN": 1.01, "HSE06": 0.83, "DD-PBE0": 0.51, "HISS": 0.4, "HSE06, relaxed": 0.8}, "most": {"r²SCAN": 1.19, "HSE06": 1.07, "DD-PBE0": 0.77, "HISS": 0.84, "HSE06, relaxed": 1.0}, "note": "In 4 of those cells it rests on a trap that is shallow in r²SCAN, and half or more of such forms ionised in a larger cell."}, "a cell's lowest formation energy at charge +1, with the Fermi level at the conduction edge, in eV": {"cells": 6, "mean": {"r²SCAN": -1.61, "HSE06": -1.49, "DD-PBE0": -1.17, "HISS": -1.19, "HSE06, relaxed": -1.45}, "standard_deviation": {"r²SCAN": 0.17, "HSE06": 0.14, "DD-PBE0": 0.14, "HISS": 0.13, "HSE06, relaxed": 0.14}, "least": {"r²SCAN": -1.86, "HSE06": -1.66, "DD-PBE0": -1.34, "HISS": -1.35, "HSE06, relaxed": -1.62}, "most": {"r²SCAN": -1.47, "HSE06": -1.34, "DD-PBE0": -1.03, "HISS": -1.05, "HSE06, relaxed": -1.31}}, "a cell's lowest formation energy at charge −1 as H⁻, with the Fermi level at the conduction edge, in eV": {"cells": 6, "mean": {"r²SCAN": 0.97, "HSE06": 0.87, "DD-PBE0": 0.54, "HISS": 0.47, "HSE06, relaxed": 0.83}, "standard_deviation": {"r²SCAN": 0.35, "HSE06": 0.33, "DD-PBE0": 0.33, "HISS": 0.33, "HSE06, relaxed": 0.33}, "least": {"r²SCAN": 0.49, "HSE06": 0.37, "DD-PBE0": 0.04, "HISS": -0.07, "HSE06, relaxed": 0.34}, "most": {"r²SCAN": 1.36, "HSE06": 1.22, "DD-PBE0": 0.89, "HISS": 0.82, "HSE06, relaxed": 1.18}}, "the long-range barrier at charge +1, in eV": {"cells": 6, "mean": {"r²SCAN": 1.37, "HSE06": 1.41, "DD-PBE0": 1.42, "HISS": 1.51, "HSE06, relaxed": 1.41}, "standard_deviation": {"r²SCAN": 0.2, "HSE06": 0.18, "DD-PBE0": 0.18, "HISS": 0.21, "HSE06, relaxed": 0.18}, "least": {"r²SCAN": 1.15, "HSE06": 1.19, "DD-PBE0": 1.2, "HISS": 1.23, "HSE06, relaxed": 1.19}, "most": {"r²SCAN": 1.63, "HSE06": 1.61, "DD-PBE0": 1.61, "HISS": 1.68}}, "D's activation energy from 100 to 400 °C, in eV": {"cells": 6, "mean": {"r²SCAN": 1.29, "HSE06": 1.31, "DD-PBE0": 1.32, "HISS": 1.4, "HSE06, relaxed": 1.31}, "standard_deviation": {"r²SCAN": 0.25, "HSE06": 0.23, "DD-PBE0": 0.23, "HISS": 0.25, "HSE06, relaxed": 0.23}, "least": {"r²SCAN": 1.04, "HSE06": 1.02, "DD-PBE0": 1.02, "HISS": 1.04, "HSE06, relaxed": 1.02}, "most": {"r²SCAN": 1.62, "HSE06": 1.6, "DD-PBE0": 1.61, "HISS": 1.68}}, "the formation energy at charge +1 at the top of the lowest way of hops across a cell, with the Fermi level at the conduction edge, in eV": {"cells": 6, "mean": {"r²SCAN": -0.24, "HSE06": -0.07, "DD-PBE0": 0.25, "HISS": 0.32, "HSE06, relaxed": -0.04}, "standard_deviation": {"r²SCAN": 0.06, "HSE06": 0.07, "DD-PBE0": 0.07, "HISS": 0.1, "HSE06, relaxed": 0.08}, "least": {"r²SCAN": -0.32, "HSE06": -0.16, "DD-PBE0": 0.17, "HISS": 0.18, "HSE06, relaxed": -0.13}, "most": {"r²SCAN": -0.19, "HSE06": 0.01, "DD-PBE0": 0.33, "HISS": 0.42, "HSE06, relaxed": 0.05}}, "log10 of D, in cm²/s, at 100 °C": {"cells": 6, "mean": {"r²SCAN": -18.8, "HSE06": -19.1, "DD-PBE0": -19.1, "HISS": -20.0, "HSE06, relaxed": -19.0}, "standard_deviation": {"r²SCAN": 2.5, "HSE06": 2.1, "DD-PBE0": 2.1, "HISS": 2.3, "HSE06, relaxed": 2.1}}, "log10 of D, in cm²/s, at 200 °C": {"cells": 6, "mean": {"r²SCAN": -15.1, "HSE06": -15.3, "DD-PBE0": -15.4, "HISS": -16.0, "HSE06, relaxed": -15.2}, "standard_deviation": {"r²SCAN": 1.8, "HSE06": 1.5, "DD-PBE0": 1.5, "HISS": 1.6, "HSE06, relaxed": 1.5}}, "log10 of D, in cm²/s, at 300 °C": {"cells": 6, "mean": {"r²SCAN": -12.7, "HSE06": -12.9, "DD-PBE0": -12.9, "HISS": -13.4, "HSE06, relaxed": -12.8}, "standard_deviation": {"r²SCAN": 1.3, "HSE06": 1.1, "DD-PBE0": 1.1, "HISS": 1.2, "HSE06, relaxed": 1.1}}, "log10 of D, in cm²/s, at 400 °C": {"cells": 6, "mean": {"r²SCAN": -11.0, "HSE06": -11.2, "DD-PBE0": -11.2, "HISS": -11.6, "HSE06, relaxed": -11.1}, "standard_deviation": {"r²SCAN": 1.1, "HSE06": 0.8, "DD-PBE0": 0.9, "HISS": 0.9, "HSE06, relaxed": 0.8}}, "log10 of D at the edge, in cm²/s, at 100 °C": {"cells": 6, "mean": {"r²SCAN": -18.8, "HSE06": -19.1, "DD-PBE0": -19.1, "HISS": -20.0, "HSE06, relaxed": -19.0}, "standard_deviation": {"r²SCAN": 2.5, "HSE06": 2.1, "DD-PBE0": 2.1, "HISS": 2.3, "HSE06, relaxed": 2.1}}, "log10 of D at the edge, in cm²/s, at 200 °C": {"cells": 6, "mean": {"r²SCAN": -15.1, "HSE06": -15.3, "DD-PBE0": -15.4, "HISS": -16.0, "HSE06, relaxed": -15.2}, "standard_deviation": {"r²SCAN": 1.8, "HSE06": 1.5, "DD-PBE0": 1.5, "HISS": 1.6, "HSE06, relaxed": 1.5}}, "log10 of D at the edge, in cm²/s, at 300 °C": {"cells": 6, "mean": {"r²SCAN": -12.7, "HSE06": -12.9, "DD-PBE0": -12.9, "HISS": -13.4, "HSE06, relaxed": -12.8}, "standard_deviation": {"r²SCAN": 1.3, "HSE06": 1.1, "DD-PBE0": 1.1, "HISS": 1.2, "HSE06, relaxed": 1.1}}, "log10 of D at the edge, in cm²/s, at 400 °C": {"cells": 6, "mean": {"r²SCAN": -11.0, "HSE06": -11.2, "DD-PBE0": -11.2, "HISS": -11.6, "HSE06, relaxed": -11.1}, "standard_deviation": {"r²SCAN": 1.1, "HSE06": 0.8, "DD-PBE0": 0.9, "HISS": 0.9, "HSE06, relaxed": 0.8}}, "r²SCAN's_energy_at_charge_+1,_over_its_cell's_mean,_by_the_metals_about_the_O_eV": {"In2Zn": "-0.38, with a standard deviation of 0.29 over 28 sites", "In3": "-0.31, with a standard deviation of 0.25 over 45 sites", "InZn3": "-0.14, with a standard deviation of 0.31 over 22 sites", "GaZn2": "-0.09, with a standard deviation of 0.42 over 13 sites", "InGaZn": "-0.08, with a standard deviation of 0.33 over 29 sites", "In2Zn2": "-0.01, with a standard deviation of 0.35 over 94 sites", "In2Ga": "0.00, with a standard deviation of 0.33 over 31 sites", "In3Zn": "0.06, with a standard deviation of 0.29 over 122 sites", "In4": "0.08, with a standard deviation of 0.38 over 62 sites", "InGa2": "0.10, with a standard deviation of 0.28 over 9 sites", "InGaZn2": "0.13, with a standard deviation of 0.36 over 28 sites", "In2GaZn": "0.22, with a standard deviation of 0.38 over 37 sites", "In3Ga": "0.22, with a standard deviation of 0.27 over 21 sites"}}